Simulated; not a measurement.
{"film": "amorphous InGaZnO₄", "defect": "one added H", "method": "Plane-wave PAW DFT in VASP 6.6.1, with the potentials In_d, Ga_d_GW, Zn, O and H, at 450 eV, in a periodic amorphous cell of about 72 metal atoms, made self-consistent at the one k-point (¼, ¼, ¼). Each run begins with a rough one in PBEsol, which in a charged cell gives a BRMIX warning, as it starts from neutral atoms. Every run is a single point at a structure that r²SCAN relaxed in our DFT code, in a cell that a learned potential had quenched. A defect's structure is a minimum from a search about one site. It needn't be the lowest there, nor its charge the stable one. The cell has one defect for about 100 O, and a uniform background cancels any charge. Its O are matched to the perfect film's by the least movement, which also names any vacant site, and a distance from the defect is from the nearest of that site and its H. r²SCAN and LAK are meta-GGAs, and HSE06 is a screened hybrid. A shift is a core electron's binding energy, as XPS sees it, less its element's mean in the perfect cell. An initial-state shift has no hole, and is that of the depth of r²SCAN's 1s level, for the metals too. A shift with the hole comes from the cost in total energy of taking an electron from one atom's O 1s, In 3d, Ga 2p or Zn 2p shell and out of the cell, while the valence electrons relax, without spin, and the atoms and the other core electrons are held. That cost less the 1s level's depth is set against its mean over eight O, or two atoms of that metal, drawn at random from the perfect cell, and the difference is added to the initial-state shift. A defect's cell is aligned with the perfect one on the levels of the half of the atoms that lie furthest from the defect. The atoms described are any hydroxyl's O, the nearest metal to any H on metal and, where electrons are trapped, the nearby metal or pair of metals whose spheres gain most s electrons in r²SCAN. Beside an H, those must also match the metals that hold the electrons in our DFT code. If that leaves no O or no metal, the most changed one is added, which is that within 4 Å whose 1s level the defect moves most, up or down. In, Ga and Zn count as bonded to O within 2.65, 2.35 and 2.5 Å, and to H within 2.45, 2.2 and 2.25, and H to O within 1.3.", "film's_making": "The film is modelled by 8 cubic, periodic and stoichiometric cells of 168 atoms, with no surface and no hydrogen of their own. A learned potential cooled each from a melt, at 10 K/ps from 1,900 to 700 K, at no pressure. r²SCAN relaxed the cells to zero pressure, though a cube keeps a shear stress of about 1 GPa, and aged them: it put a vacancy (neutral, and +2) or a proton at each O, or a hydride beside each metal atom, relaxed, undid that and relaxed again, and kept any form that was over 0.04 eV lower with no O–O or metal–metal bond. A wider search can still find lower ones. A sputtered or ALD film isn't made so, and its structure may differ.", "known_errors": "An initial-state shift can have the wrong sign beside a defect: in our first 450 or so defects, r²SCAN's hole added 0.4 to 1.0 eV at a hydroxyl, and took 0.3 to 1.0 eV from a metal with trapped electrons, 0.2 ± 0.1 from a hydride's metal and 0.1 ± 0.2 from an O beside a vacancy. Beside a charged defect that was alone, with no free carriers, the shifts would be roughly 0.2 eV higher for each positive charge and lower for each negative one, which can be 100% of them, and that isn't added. The few drawn atoms leave the zero of the shifts with a hole unsure by about 0.04 eV, or 8% of a shift of 0.5 eV. In five defects' cells, a cutoff of 600 eV or four k-points moved r²SCAN's shifts by at most 0.01 eV, or 2% of their mean size. Between gases, such shifts were within about 5% of those of PySCF with all electrons, though each metal had only two or three gases. No larger cell was tried, and no second code has repeated a film.", "lab_check": "Against hydroxyls' measured O 1s shifts in eight crystalline hydroxides and oxyhydroxides, r²SCAN's were 14% (0.16 eV) off on average, mostly too small, which passes our bar of 25%. LAK's and HSE06's were 12% off. In amorphous InGaZnO₄, ZnGa₂O₄ and ZnAl₂O₄, seven separations of O 1s from a metal's line, less the same in that metal's own oxide, were 92% (0.23 eV) off in r²SCAN, which misses that bar, though the sources themselves scatter by 0.1 to 0.3 eV. The shifts of metal–metal bonds in GaSe and InSe had the right sign and were 33% too small, but are too few for a test. No shift at a vacancy or a hydride was checked.", "series": "XPS shifts: added H atoms in amorphous InGaZnO₄", "cell": {"name": "cell 4, site 136", "atoms_with_no_defect": "In24 Ga24 Zn24 O96", "side_Å": 12.96, "film's_density_g/cm³": 5.84}, "charge": "−1", "hydrogen_is": "a hydroxyl", "atoms_within_4_Å_of_the_defect_or_described_below,_by_their_numbers_in_this_cell,_xyz_in_Å": "H 168: 0.00 0.00 0.00; O 117: 0.00 0.96 0.20; O 105: -0.07 -1.74 -0.57; Ga 33: -1.14 2.07 -0.81; In 18: -1.39 -0.97 -2.06; O 121: -2.72 -0.45 -0.36; O 139: -0.96 1.19 -2.39; In 8: 1.92 -1.61 -1.37; In 1: 1.79 2.29 -0.10; Zn 51: -2.52 -0.02 1.54; In 23: -0.53 -3.13 0.91; O 136: 0.62 -0.96 -3.15; O 87: 2.67 -0.37 2.12; O 151: -2.03 1.72 2.17; Ga 31: 1.08 0.90 -3.19; O 88: 1.17 2.72 1.85; O 167: -1.99 -2.00 2.12; O 148: 1.89 2.17 -2.15; Ga 37: -0.42 2.28 2.77; O 108: 0.04 3.59 -0.62; O 103: -2.68 2.83 -0.27; O 92: 0.60 -2.78 2.74", "about_this_form": ["In r²SCAN this form's highest filled level lies over the conduction edge or within 0.3 eV of it, so in a larger cell the band may take its electrons.", "Its H is bonded as at charge +1, and metals nearby trap the two further electrons. Except in Ga-rich films with no In, such forms nearly always lie over their site's form at +1 in HSE06, even with the Fermi level at the conduction edge.", "The film doesn't go back once this defect is undone, so its changes include a lasting rearrangement."], "atoms": [{"line": "O 1s of atom 117", "is": "a hydroxyl's O", "neighbours_(and_how_many_O_each_metal_has)": "Ga at 1.89 Å (4 O), In at 2.25 Å (6 O); H at 0.984 Å", "from_the_defect_Å": 0.98, "in_the_perfect_film": "Ga at 2.03 Å (6 O), In at 2.12 Å (5 O), In at 2.18 Å (6 O), In at 2.50 Å (6 O)", "moved_from_there_Å": 2.5, "initial-state_shift_in_r²SCAN_eV": 0.53, "of_which_the_change_from_the_perfect_film_eV": 1.08, "shift_with_the_hole_eV": {"r²SCAN": 1.11, "LAK": 1.25, "HSE06": 1.08}}, {"line": "In 3d of atom 8", "is": "a metal with a share of the trapped electrons", "neighbours": "O at 2.14, 2.20, 2.30 and 2.36 Å; nearest metal In at 2.93 Å", "from_the_defect_Å": 2.85, "in_the_perfect_film": "O at 2.06, 2.12, 2.15, 2.16 and 2.17 Å; nearest metal In at 3.14 Å", "moved_from_there_Å": 0.32, "s_electrons_gained_in_r²SCAN": 0.22, "initial-state_shift_in_r²SCAN_eV": 0.26, "of_which_the_change_from_the_perfect_film_eV": 0.16, "shift_with_the_hole_eV": {"r²SCAN": -0.72, "LAK": -0.7, "HSE06": -0.86}}], "other_atoms_within_4_Å": {"columns": "the atom (and its neighbours), its distance from the defect in Å, its initial-state shift in r²SCAN, and the change in that from the perfect film, in eV", "rows": ["O 105 (In3) 1.83 -0.01 0.41", "Ga 33 (4 O) 2.50 0.42 0.27", "In 18 (6 O) 2.67 0.18 0.45", "O 121 (InGaZn) 2.78 -0.30 0.08", "O 139 (InGa3, was InGa2) 2.83 0.07 0.39", "In 1 (6 O) 2.91 0.03 0.06", "Zn 51 (4 O) 2.95 0.03 0.02", "In 23 (5 O, was 6 O) 3.30 0.28 0.31", "O 136 (In3Ga) 3.35 0.25 0.28", "O 87 (In3) 3.43 -0.59 0.13", "O 151 (GaZn2, was Ga2Zn) 3.43 -0.24 -0.67", "Ga 31 (5 O, was 6 O) 3.49 0.01 0.28", "O 88 (In2GaZn, was In2Ga) 3.50 -0.24 0.11", "O 167 (In2Zn2) 3.53 0.34 -0.02", "O 148 (InGaZn, was InGa2Zn) 3.60 -0.27 -0.07", "Ga 37 (4 O) 3.61 -0.06 -0.13", "O 108 (InGa2Zn) 3.64 0.72 0.44", "O 103 (Ga2Zn) 3.91 0.38 -0.02", "O 92 (In3Zn) 3.95 0.36 0.08"]}, "initial-state_shifts_in_r²SCAN_of_the_cell's_95_O_other_than_a_hydroxyl's": {"mean_change_from_the_perfect_film_of_the_12_within_4_Å_eV": 0.09, "greatest_eV": {"here": 0.78, "at_the_same_sites_in_the_perfect_film": 1.13}, "number_over_+0.8_eV": {"here": 0, "at_the_same_sites_in_the_perfect_film": 1}}, "rough_addition_to_the_shifts_beside_the_defect_if_it_were_alone,_with_no_background_or_free_carriers,_as_a_point_charge_in_the_film's_calculated_static_permittivity_eV": -0.2, "mean_seconds_for_one_hole_on_16_vCPUs,_with_the_last_two_starting_from_r²SCAN's_orbitals": {"the start in PBEsol": 191, "r²SCAN": 354, "LAK": 456, "HSE06": 2335}, "run_times": ["r²SCAN ground state, with core levels and field gradients, in VASP, 2 runs (168 to 169 atoms): 435 to 1,881 s each on 16 vCPUs (Intel Xeon).", "single points with a core hole in r²SCAN, then LAK, then HSE06, in VASP, 2 runs (169 atoms): 3,148 to 3,526 s each on 16 vCPUs (AMD EPYC, Intel Xeon).", "LAK ground state, with core levels and field gradients, in VASP (169 atoms): 657 s on 16 vCPUs (Intel Xeon).", "HSE06 ground state, with core levels and field gradients, in VASP (169 atoms): 2,128 s on 16 vCPUs (Intel Xeon)."]}